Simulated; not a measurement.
{"formula": "CoCl2·6H2O", "space_group": "C2/m", "property": "altermagnetism and spin splitting", "method": {"name": "r²SCAN+U+rVV10 (U = 2.3 eV on Co)", "program": "dft", "known_error": "Its classing of a given order agreed with a second analysis for all 137 antiferromagnets in our tests, so it is as sure as the calculated order and structure."}, "notes": ["The remaining notes are on the crystal's structure and ground state.", "In our tests on oxides, the gap in r²SCAN with a U missed measured ones by 0.5 eV on average, and was about as often too wide as too narrow.", "r²SCAN+U+rVV10 can choose the wrong magnetic order, or give one to a crystal that really has none."], "values": {"is_altermagnet": false, "largest_spin_moment_within_a_sphere_μB": 2.62}, "structure": {"cell": {"a": 10.326, "b": 6.977, "c": 6.429, "beta": 123.36}, "sites": [["Co", "2a", 0, 0, 0], ["O", "4i", 0.2885, 0, 0.7079], ["O", "8j", 0.0341, 0.2044, 0.2607], ["H", "4i", 0.1857, 0, 0.555], ["H", "4i", 0.274, 0, 0.8465], ["H", "8j", 0.0561, 0.2687, 0.7592], ["H", "8j", 0.1056, 0.3088, 0.2831], ["Cl", "4i", 0.2798, 0, 0.1808]], "relaxed_in": "r²SCAN+U+rVV10 (U = 2.3 eV on Co)", "starting_structure": "a calculated one from the Materials Project"}, "ground_state": {"method": "r²SCAN+U+rVV10", "program": "dft", "energy_above_hull_meV_per_atom": 0, "magnetic_order": "antiferromagnetic"}, "notes_on_the_results": {"notes": ["In the calculated order, spins are opposed in all of the Co–Co pairs at 6.23 Å and in all at 6.43 Å. The real crystal's pattern can be another.", "It isn't an altermagnet, since a translation takes one spin's atoms to the other's, which makes the two spins' bands the same at every k-point. None of the orders that were searched is one."]}}